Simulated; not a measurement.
{"formula": "Bi8Te9", "space_group": "R-3m", "property": "relaxed structure and formation energy", "method": {"name": "r²SCAN+rVV10", "program": "dft", "known_error": "On layered crystals in our tests, it missed measured formation enthalpies by 0.08 eV per atom and volumes by 1.9% on average. Its competing phases and elements may have used any of our builds. Put on one zero, their energies agreed within 0.13 meV per atom in nine of ten, but about one magnetic run in fifty ended in another state."}, "notes": ["A learned potential took the relaxation's first steps, and DFT finished it. No distortion of lower symmetry was looked for, except any that an order of spins or orbitals brings, so the crystal may be unstable against one.", "The hull is built from a list of measured and predicted phases of these elements, in the same method. Most of those were relaxed by a learned potential and then loosely by DFT, which in a few left the potential's cell as it was.", "Without spin–orbit coupling, which lowers free atoms of Tl, Pb, Bi and Po, the cohesive energy is too high.", "A label such as Bi1 counts that element's sites, in the structure's order.", "The formation energy is relative to rhombohedral Bi and trigonal Te.", "Our list of phases has no other structure of this formula, so none was compared."], "caution": "Some of these results are doubtful; see the notes after them.", "structure": {"cell": {"a": 4.414, "c": 105.661}, "sites": [["Bi", "6c", 0, 0, 0.1176], ["Bi", "6c", 0, 0, 0.1745], ["Bi", "6c", 0, 0, 0.3526], ["Bi", "6c", 0, 0, 0.4126], ["Te", "3a", 0, 0, 0], ["Te", "6c", 0, 0, 0.0632], ["Te", "6c", 0, 0, 0.2348], ["Te", "6c", 0, 0, 0.298], ["Te", "6c", 0, 0, 0.4672]], "relaxed_in": "r²SCAN+rVV10", "before_relaxation": {"source": "a calculated one from the Materials Project", "space_group": "R-3m", "cell": {"a": 4.483, "c": 104.688}, "sites": [["Bi", "6c", 0, 0, 0.1176], ["Bi", "6c", 0, 0, 0.1746], ["Bi", "6c", 0, 0, 0.3525], ["Bi", "6c", 0, 0, 0.4121], ["Te", "3a", 0, 0, 0], ["Te", "6c", 0, 0, 0.0626], ["Te", "6c", 0, 0, 0.2349], ["Te", "6c", 0, 0, 0.2979], ["Te", "6c", 0, 0, 0.4674]]}}, "values": {"formation_energy_eV_per_atom": -0.239, "energy_above_hull_meV_per_atom": null, "cohesive_energy_eV_per_atom": 2.76, "band_gap_eV": 0.0, "states_at_fermi_level_per_eV_per_atom": 0.014, "unenhanced_sommerfeld_coefficient_mJ_per_K2_per_mol_of_atoms": 0.03, "density_g_per_cm3": 7.88, "volume_Å3_per_atom": 34.96, "magnetic_order": "none", "formation_energy_with_spin_orbit_eV_per_atom": -0.177, "band_gap_with_spin_orbit_eV": 0.0, "states_at_fermi_level_with_spin_orbit_per_eV_per_atom": 0.06, "dimensions_of_bonding": 2, "is_polar": false, "nearest_neighbours_Å": {"Bi–Bi": 3.04, "Bi–Te": 3.06}, "neighbours": {"Bi1, Bi3 and Bi4": "6 Te at 3.06 to 3.26 Å [BiTe₆ octahedron, angles 85 to 92°]", "Bi2": "3 Bi at 3.04 Å and 3 Te at 3.67 Å", "Te1 and Te3": "6 Bi at 3.25 to 3.26 Å", "Te2 and Te4": "3 Bi at 3.06 to 3.07 Å", "Te5": "6 Bi (3 at 3.07 and 3 at 3.67 Å)"}, "lowest_mixture_of_other_formulas": null, "energy_above_that_mixture_meV_per_atom": null}, "measured": ["The measured standard entropy is 52.76 J/(K·mol of atoms), at 298 K, from electromotive force measurements (Hasanova et al., Physics and Chemistry of Solid State, 2020).", "Measured: formation enthalpy -286.9 kJ/mol (powder, 298 K, EMF of concentration cells).", "Measured: formation enthalpy -286.9 kJ/mol, or -0.1749 eV/atom (powder, 298 K, EMF of concentration cells).", "Measured: volume 34.02 Å³/atom (diffraction)."], "notes_on_the_results": {"notes": ["The values with spin–orbit coupling rest on a further run, with no atom moved. All the others leave it out. In our tests on four compounds of Pb, formation energies lay 0.12 eV per atom below measured enthalpies on average without the coupling, and 0.03 below with it. The coupling's change in the states at the Fermi level is only rough, above all near a band's edge, since its tetrahedra aren't corrected for the bands' curvature. The states vary steeply with energy near the Fermi level, so their average can be far from the density at that level itself.", "The states at the Fermi level are averaged over about 0.1 eV. The mesh of k-points doesn't resolve so few, so they and the Sommerfeld coefficient are only rough.", "Through its 6 Te, Bi1 shares edges with 12 Bi, and corners with 6 Bi (Bi–Te–Bi 168 to 180°). Through its 3 Te, Bi2 shares edges with 3 Bi, and corners with 9 Bi (Bi–Te–Bi 74 to 168°). Through their 6 Te, Bi3 and Bi4 each share edges with 9 Bi, and corners with 3 Bi (Bi–Te–Bi 180°).", "The strongest bonds, judged by their lengths, form layers, and the shortest contact between those is Bi–Te at 3.67 Å.", "The relaxed crystal is itself among the listed phases, one from the Materials Project, and the Materials Project or the COD lists a sample in its space group.", "No moments survive from a start with parallel spins.", "It has no gap, as the valence and conduction bands overlap, by at least 0.03 eV.", "With spin–orbit coupling it has no gap, as the valence and conduction bands overlap by at least 0.16 eV. Without it there is none, as they overlap by at least 0.03 eV. The two overlaps come from different k-points, so a change in them needn't all be the coupling's.", "Its bands, in r²SCAN+rVV10, touch or overlap only slightly, and that functional can close a real gap."]}, "run_times": {"relaxation_and_ground_state": ["r²SCAN+rVV10 single point, 2 runs (17 atoms): 6 s (49 k-points, light settings) and 12 s (25 k-points, spin-polarised) on 4 vCPUs (AMD EPYC).", "r²SCAN+rVV10 single point (17 atoms, 49 k-points, spin-polarised, light settings): 5 s on 16 vCPUs (AMD EPYC).", "r²SCAN+rVV10 relaxation, 2 runs (17 atoms): 10 s (49 k-points, 7 steps) and 11 s (100 k-points, 5 steps) on 16 vCPUs (AMD EPYC).", "r²SCAN+rVV10 single point with band energies, 3 runs (17 atoms, 49 k-points): from 8 s (bands at 15 k-points) to 14 s (bands at 35 k-points) on 16 vCPUs (AMD EPYC), summing to 31 s.", "r²SCAN+rVV10 single point with density of states (17 atoms, 49 k-points, 392-point k-mesh for the density of states): 21 s on 16 vCPUs (AMD EPYC).", "r²SCAN+rVV10+SOC single point with density of states (17 atoms, 49 k-points, 392-point k-mesh for the density of states): 39 s on 16 vCPUs (AMD EPYC).", "r²SCAN+rVV10+SOC single point with band energies (17 atoms, 49 k-points, bands at 10 k-points): 28 s on 16 vCPUs (AMD EPYC).", "Together these used 40 vCPU-minutes."]}}